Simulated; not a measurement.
{"material": "amorphous SiO₂/largely crystalline HfO₂ with an oxide layer of 50% Ge and 50% Y", "family": "dipole layers between amorphous silica and largely crystalline hafnia", "design": {"dopant": "Y", "codopant": "Ge", "share": 50}, "added_cations_1e14_per_cm2": {"Ge": 3.63, "Y": 3.63}, "method": "Learned potentials made this structure. NEP89 quenched the two films, and PET-MAD relaxed them, and then, with every mass set to 25 u, melted the middle of the stack at 5000 K, held it at 3200 K for 4.5 ps, cooled it to 1400 K in 9 ps and then to 100 K, and relaxed it. r²SCAN at 500 eV (PAW, Γ point, dipole correction) then relaxed it for up to 12 steps, towards 0.12 eV/Å. Atoms tagged 0 stayed where the potentials put them, and those tagged 2 moved as one body. The undoped stacks' and crystalline oxides' values were calculated beforehand in the DFT code, with the same PAW files. A threshold shift is the vacuum step of a blank, which is the same stack with a layer of HfO₂, less this stack's.", "check_against_measurements": "This method missed its check: for six elements, differences between mean shifts were 0.32 V off, where 0.25 was allowed and predicting no change gives 0.44. That supports a large change's direction, and not its size. The other quantities are unchecked. No measured shift was compared for Ge. Measured with Y alone, in other stacks: −0.14 V for 0.1 nm of its oxide, and −0.22 V for 0.7 nm (Zheng et al., IEEE Transactions on Electron Devices, 2022).", "limits": "There is no silicon channel, gate metal or fixed charge, and the layer was put at the interface by hand. The potentials have no explicit long-range electrostatics. PET-MAD's energies favour large dipoles more than r²SCAN's do, so it probably exaggerates differences between layers. The slab's free faces can set its gap. The melt's height is fixed by an assumed volume for each oxide, which the added thickness mostly repeats.", "note": "This is one small glass. Its step scatters from glass to glass by 0.6 to 1.2 V, depending on the layer, so only the mean of many is a prediction. A state's shares are as the DFT code divides it among the atoms, and another division would give other shares.", "zero_of_the_shifts": "The blank only adds HfO₂ to HfO₂, which should shift nothing, yet its vacuum step lies 0.26 ± 0.05 V from that of the stack with no layer, for an unknown cause. So the zero of these shifts is unsure by about that much, and those from the blank were mostly more negative than the measured ones. This layer's mean shift is negative from the blank and positive from the stack with no layer, so the calculation doesn't show which way it moves a threshold.", "threshold_shift_of_all_cells_V": {"mean": -0.162, "standard_error": 0.073, "cells": 127, "mean_from_the_stack_with_no_layer": 0.098}, "r2SCAN": {"vacuum_step_hafnia_less_silica_eV": -0.279, "slab_gap_eV": 3.265, "highest_filled_state_shares": {"O": 0.93, "Si": 0.0, "Hf": 0.07, "Y": 0.0, "Ge": 0.0}, "lowest_empty_state_shares": {"O": 0.61, "Si": 0.03, "Hf": 0.13, "Y": 0.05, "Ge": 0.18}, "threshold_shift_V": -1.143, "largest_force_left_eV_per_angstrom": 0.092, "dopants": {"Ge": {"effective_coordination_number": 3.95, "oxygen_bond_angstrom": 1.755, "share_of_its_oxygens_on_Si": 0.21, "share_of_its_oxygens_on_Hf": 0.43}, "Y": {"effective_coordination_number": 5.0, "oxygen_bond_angstrom": 2.25, "share_of_its_oxygens_on_Si": 0.26, "share_of_its_oxygens_on_Hf": 0.68}}, "Si_O_Si_bridges": 43, "oxygens_on_one_Si": 10, "O_O_bonds": 0}, "structure_from_the_learned_potentials": {"cell_angstrom": [10.5, 10.5, 29.0], "elements": "O O Si O O O O O O Si Si O Si Si Si O O O Si O O O Si O O O Si Si O O Si O O O Si O Si O O Si O O O O O Si O Si O Si Si O O Si Si Si O O O O O Si O O O O Si Si O O O O Hf Hf O Hf O O Hf O Hf O O Hf Hf O Hf O Hf O O O O O O Hf O O O O O Hf O Hf O O Hf Hf O O Hf O O O O O O O O O Hf O O O O Hf O O Hf Hf Hf O O Hf O Hf Hf O O O O O Hf O Y O Y Ge O Ge O O O Y O Ge O O O O O Ge O O O Y", "tags": "1000010001111101010001000001111010010001110111011001110010010001001010101112121211112221212222111111221111212121222121221211221211112222222211221111111111111111111111", "positions_angstrom": [[5.365, 4.651, 10.081], [2.27, 1.735, 8.317], [4.449, 5.534, 6.12], [8.019, 7.15, 5.127], [8.524, 3.012, 6.352], [10.339, 4.909, 10.514], [5.318, 6.712, 5.379], [0.569, 9.319, 8.567], [6.514, 10.289, 7.617], [2.866, 0.746, 9.514], [2.051, 7.736, 11.724], [5.746, 8.669, 9.63], [0.422, 0.878, 11.291], [10.416, 10.162, 15.298], [6.81, 8.898, 8.435], [9.848, 10.137, 11.341], [5.598, 1.404, 5.754], [8.322, 9.032, 9.054], [6.651, 0.181, 6.019], [6.735, 7.722, 7.325], [9.37, 0.597, 7.771], [0.279, 8.704, 15.904], [8.494, 4.187, 7.464], [1.124, 5.967, 8.243], [9.398, 8.479, 6.818], [2.342, 7.92, 7.096], [1.857, 1.486, 6.73], [9.643, 3.453, 10.099], [4.094, 1.243, 10.486], [2.062, 6.382, 12.703], [7.352, 3.025, 12.236], [7.057, 4.287, 8.165], [1.847, 3.866, 12.952], [2.818, 5.676, 6.026], [5.484, 4.293, 8.509], [0.682, 5.804, 15.773], [4.62, 2.615, 6.252], [8.17, 0.663, 5.582], [8.886, 5.684, 7.048], [5.114, 8.411, 11.096], [1.417, 8.868, 12.683], [4.236, 4.953, 12.392], [1.88, 10.378, 6.498], [3.512, 8.09, 11.163], [0.025, 2.159, 10.407], [1.089, 5.771, 9.847], [4.791, 5.529, 7.715], [2.671, 4.94, 12.109], [4.52, 9.746, 15.361], [1.972, 9.331, 7.731], [1.638, 6.504, 6.776], [8.26, 3.215, 10.877], [9.491, 9.939, 13.989], [5.575, 5.332, 11.55], [9.27, 1.555, 6.448], [6.573, 7.714, 5.705], [1.096, 7.274, 10.49], [0.367, 1.914, 6.171], [4.869, 4.063, 5.52], [6.177, 1.903, 11.949], [4.868, 2.918, 7.854], [9.285, 6.987, 6.166], [3.149, 9.836, 8.723], [5.774, 6.969, 11.577], [9.59, 3.572, 8.492], [6.321, 9.27, 5.233], [4.862, 0.948, 11.929], [9.541, 9.507, 8.074], [1.759, 0.336, 10.598], [3.066, 2.214, 5.932], [2.39, 5.0, 10.492], [0.346, 6.641, 5.774], [4.917, 4.435, 19.814], [8.191, 4.66, 19.363], [7.772, 10.037, 18.199], [3.116, 0.762, 22.336], [6.21, 0.729, 20.133], [8.366, 9.854, 21.857], [2.896, 1.744, 18.191], [6.614, 7.449, 23.87], [6.743, 1.458, 18.363], [3.238, 5.763, 20.216], [10.126, 4.556, 19.855], [4.884, 1.059, 15.579], [10.115, 6.01, 22.347], [3.112, 4.636, 23.82], [8.369, 3.345, 23.443], [4.498, 5.312, 17.989], [4.867, 8.597, 23.441], [6.672, 1.787, 16.219], [1.367, 7.126, 22.054], [4.864, 1.88, 22.05], [4.866, 7.128, 22.052], [3.114, 9.886, 23.804], [7.936, 7.316, 16.609], [7.275, 8.093, 18.66], [3.182, 4.43, 15.544], [3.239, 3.191, 19.594], [3.195, 8.448, 20.141], [2.294, 8.735, 17.848], [10.114, 7.448, 23.87], [3.116, 6.009, 22.347], [3.138, 0.531, 19.992], [9.678, 0.415, 18.394], [1.287, 0.635, 18.11], [6.529, 5.663, 20.16], [6.615, 6.012, 22.344], [2.023, 2.03, 14.091], [10.12, 2.195, 23.863], [1.424, 0.233, 14.966], [8.366, 8.6, 23.442], [10.4, 0.611, 20.232], [8.371, 4.604, 21.864], [1.37, 1.88, 22.045], [1.361, 9.851, 21.856], [9.649, 0.72, 16.251], [6.618, 9.892, 23.813], [3.142, 1.891, 16.03], [4.871, 9.852, 21.858], [10.12, 4.638, 23.821], [1.53, 9.69, 19.697], [3.116, 2.192, 23.87], [6.554, 8.567, 20.352], [8.648, 6.604, 18.982], [4.861, 4.602, 21.864], [4.865, 3.345, 23.445], [5.216, 8.193, 18.281], [6.616, 4.638, 23.815], [1.574, 4.554, 19.631], [4.932, 9.636, 19.843], [3.383, 7.187, 18.547], [1.568, 3.515, 17.764], [8.364, 7.129, 22.053], [10.118, 0.76, 22.337], [6.616, 2.198, 23.866], [1.366, 8.595, 23.441], [6.616, 0.763, 22.338], [3.118, 7.446, 23.873], [10.115, 9.89, 23.812], [8.367, 1.88, 22.05], [1.521, 6.145, 18.418], [6.407, 3.3, 19.162], [1.368, 3.344, 23.443], [1.366, 4.6, 21.862], [8.64, 2.717, 15.651], [3.553, 7.017, 16.311], [2.598, 8.884, 15.718], [10.089, 8.981, 12.66], [4.015, 1.361, 13.345], [4.392, 5.511, 16.232], [8.078, 4.51, 17.274], [5.268, 9.83, 11.936], [6.735, 4.551, 12.346], [10.375, 5.517, 13.674], [8.614, 5.021, 14.793], [7.608, 5.716, 16.042], [10.285, 8.935, 18.827], [9.652, 7.328, 12.823], [0.786, 1.387, 12.762], [0.62, 3.172, 15.183], [5.943, 5.359, 15.488], [1.519, 4.327, 16.208], [8.183, 2.63, 13.538], [8.648, 2.152, 18.368], [4.743, 0.859, 17.784], [10.309, 7.229, 17.484]]}, "structure_after_r2SCAN": {"cell_angstrom": [10.5, 10.5, 29.0], "elements": "O O Si O O O O O O Si Si O Si Si Si O O O Si O O O Si O O O Si Si O O Si O O O Si O Si O O Si O O O O O Si O Si O Si Si O O Si Si Si O O O O O Si O O O O Si Si O O O O Hf Hf O Hf O O Hf O Hf O O Hf Hf O Hf O Hf O O O O O O Hf O O O O O Hf O Hf O O Hf Hf O O Hf O O O O O O O O O Hf O O O O Hf O O Hf Hf Hf O O Hf O Hf Hf O O O O O Hf O Y O Y Ge O Ge O O O Y O Ge O O O O O Ge O O O Y", "tags": "1000010001111101010001000001111010010001110111011001110010010001001010101112121211112221212222111111221111212121222121221211221211112222222211221111111111111111111111", "positions_angstrom": [[5.372, 4.655, 10.071], [2.27, 1.735, 8.317], [4.449, 5.534, 6.12], [8.019, 7.15, 5.127], [8.524, 3.012, 6.352], [10.425, 4.862, 10.529], [5.318, 6.712, 5.379], [0.569, 9.319, 8.567], [6.514, 10.289, 7.617], [2.909, 0.758, 9.496], [2.076, 7.715, 11.702], [5.73, 8.647, 9.597], [0.432, 0.854, 11.208], [10.344, 10.166, 15.038], [6.81, 8.898, 8.435], [9.931, 10.06, 11.136], [5.598, 1.404, 5.754], [8.32, 9.025, 9.046], [6.651, 0.181, 6.019], [6.735, 7.722, 7.325], [9.37, 0.597, 7.771], [0.197, 8.703, 15.627], [8.494, 4.187, 7.464], [1.124, 5.967, 8.243], [9.398, 8.479, 6.818], [2.342, 7.92, 7.096], [1.857, 1.486, 6.73], [9.697, 3.423, 10.078], [4.197, 1.255, 10.364], [2.093, 6.347, 12.645], [7.394, 3.028, 12.167], [7.057, 4.287, 8.165], [1.877, 3.802, 12.748], [2.818, 5.676, 6.026], [5.484, 4.293, 8.509], [0.642, 5.83, 15.489], [4.62, 2.615, 6.252], [8.17, 0.663, 5.582], [8.886, 5.684, 7.048], [5.136, 8.415, 11.082], [1.393, 8.813, 12.667], [4.286, 4.96, 12.377], [1.88, 10.378, 6.498], [3.538, 8.105, 11.181], [0.048, 2.094, 10.26], [1.142, 5.764, 9.836], [4.791, 5.529, 7.715], [2.733, 4.929, 12.039], [4.442, 9.742, 15.069], [1.972, 9.331, 7.731], [1.638, 6.504, 6.776], [8.3, 3.214, 10.813], [9.404, 9.905, 13.742], [5.616, 5.345, 11.532], [9.27, 1.555, 6.448], [6.573, 7.714, 5.705], [1.138, 7.273, 10.45], [0.367, 1.914, 6.171], [4.869, 4.063, 5.52], [6.219, 1.915, 11.886], [4.868, 2.918, 7.854], [9.285, 6.987, 6.166], [3.149, 9.836, 8.723], [5.81, 6.981, 11.557], [9.59, 3.572, 8.492], [6.321, 9.27, 5.233], [4.904, 0.966, 11.83], [9.541, 9.507, 8.074], [1.867, 0.387, 10.651], [3.066, 2.214, 5.932], [2.486, 5.036, 10.415], [0.346, 6.641, 5.774], [4.902, 4.513, 19.506], [8.168, 4.757, 19.116], [7.72, 10.099, 17.926], [3.09, 0.878, 22.006], [6.189, 0.812, 19.836], [8.34, 9.97, 21.528], [2.85, 1.791, 17.922], [6.588, 7.565, 23.541], [6.716, 1.536, 18.082], [3.23, 5.854, 19.889], [10.115, 4.594, 19.508], [4.849, 1.03, 15.382], [10.089, 6.126, 22.018], [3.086, 4.752, 23.491], [8.343, 3.461, 23.114], [4.498, 5.371, 17.668], [4.841, 8.713, 23.112], [6.625, 1.839, 15.952], [1.341, 7.242, 21.725], [4.838, 1.997, 21.721], [4.84, 7.244, 21.723], [3.088, 10.002, 23.474], [7.869, 7.375, 16.334], [7.241, 8.148, 18.38], [3.155, 4.443, 15.262], [3.235, 3.272, 19.285], [3.17, 8.529, 19.811], [2.274, 8.801, 17.506], [10.088, 7.564, 23.54], [3.09, 6.125, 22.018], [3.097, 0.616, 19.685], [9.636, 0.445, 18.108], [1.243, 0.698, 17.807], [6.486, 5.785, 19.833], [6.589, 6.128, 22.015], [1.992, 2.023, 13.923], [10.094, 2.312, 23.534], [1.359, 0.242, 14.756], [8.34, 8.716, 23.112], [10.367, 0.703, 19.914], [8.345, 4.72, 21.535], [1.344, 1.996, 21.716], [1.335, 9.968, 21.527], [9.582, 0.724, 15.978], [6.592, 10.008, 23.484], [3.111, 1.908, 15.786], [4.845, 9.969, 21.528], [10.094, 4.754, 23.492], [1.502, 9.754, 19.387], [3.09, 2.308, 23.541], [6.518, 8.661, 20.053], [8.642, 6.681, 18.722], [4.835, 4.718, 21.535], [4.839, 3.461, 23.116], [5.198, 8.25, 17.979], [6.59, 4.755, 23.486], [1.568, 4.631, 19.331], [4.906, 9.716, 19.522], [3.364, 7.266, 18.217], [1.543, 3.564, 17.489], [8.338, 7.245, 21.723], [10.092, 0.877, 22.008], [6.59, 2.315, 23.537], [1.34, 8.712, 23.112], [6.59, 0.879, 22.009], [3.092, 7.562, 23.544], [10.089, 10.006, 23.483], [8.341, 1.996, 21.721], [1.506, 6.205, 18.103], [6.414, 3.373, 18.904], [1.342, 3.461, 23.114], [1.34, 4.717, 21.532], [8.639, 2.772, 15.549], [3.517, 7.042, 15.986], [2.516, 8.852, 15.355], [10.056, 8.912, 12.478], [3.991, 1.383, 13.168], [4.361, 5.544, 15.916], [8.012, 4.6, 17.022], [5.316, 9.852, 11.868], [6.793, 4.558, 12.278], [10.302, 5.428, 13.413], [8.575, 5.073, 14.554], [7.547, 5.778, 15.77], [10.273, 8.982, 18.531], [9.616, 7.263, 12.554], [0.627, 1.42, 12.674], [0.594, 3.198, 14.954], [5.907, 5.43, 15.158], [1.497, 4.379, 15.939], [8.275, 2.641, 13.418], [8.623, 2.202, 17.982], [4.718, 0.869, 17.529], [10.269, 7.244, 17.214]]}, "run_times": ["melt and quench of 2 cells with the learned potential PET-MAD, 64 runs (166 atoms): 2,985 to 5,822 s each on 4 vCPUs (AMD EPYC, Intel Xeon).", "r²SCAN relaxation, 128 runs (166 atoms): 103 to 894 s each on 16 vCPUs (AMD EPYC, Intel Xeon).", "HSE06 single point, 4 runs (166 atoms): 470 to 863 s each on 16 vCPUs (AMD EPYC, Intel Xeon)."]}